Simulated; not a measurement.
{"series": "RhCl(CO)2* → RhCl(CO)* + CO* on Rh(111)", "what_changes": "the layer that covers the face", "about": "These values are gathered from the members' own records, and the series may have further members that aren't given here. A pair of members is compared in the methods that have both. The methods disagree on it if two put it in opposite orders, each by more than any stated margin, and it's otherwise too close to tell if one is within that margin. Signs are counted likewise. A percentage is null where the mean size is within the margin. Agreement between methods doesn't show that they're right.", "quantities": [{"quantity": "the top above the free molecule, in eV", "methods_and_checks": ["Plane-wave PAW DFT. rev-vdW-DF2 made the structures and vibrations, from starts that learned potentials proposed, and r²SCAN+rVV10, optB88-vdW and RPBE are single points on those structures. optB88-vdW is close kin to rev-vdW-DF2, so their agreement shows little. RPBE has no dispersion, so it binds large fragments too weakly, to the slab and to each other. A star marks what is adsorbed. Energies are electronic, with no zero-point energy unless they say so. PET-MAD ran with D3 dispersion. A covered cell keeps its whole layer, and no barrier to getting through that is counted. Against 15 barriers of small molecules on Ru, Rh, Ir and NiAl, derived from measurements (three are those of functionals that match molecular beams, one of them RPBE), the mean absolute error was 0.41 eV (46% of the mean size) in rev-vdW-DF2, 0.50 (55%) in r²SCAN+rVV10, 0.35 (39%) in optB88-vdW and 0.16 (18%) in RPBE. On average rev-vdW-DF2 put the 7 from the gas 0.56 eV (77%) too low, the 5 splittings on the surface 0.29 eV (31%) too low and the 3 recombinations 0.28 eV (22%) too high. In rev-vdW-DF2, 29 differences between them of over 0.2 eV (0.87 on average) were 58% off, and 86% had the right sign. So rev-vdW-DF2 missed our pass mark (0.2 eV and 25%, with differences under 50% off and 85% right in sign). RPBE met it. Trends between faces are barely tested. No measured case had a halogen, a precursor or a large ligand, or was on Mo or a silicide. That check is of clean faces. Among spectators only two values were checked, water's binding among O on Ru and CO's barrier to burning among O on Rh (with 0.44 of a layer, against the measured 0.5), and the mean absolute error was 0.18 eV (20% of the mean size) in rev-vdW-DF2, 0.33 (37%) in r²SCAN+rVV10, 0.18 (21%) in optB88-vdW and 0.27 (30%) in RPBE. These are too few for a pass."], "members": [{"member": "none", "rev-vdW-DF2": -3.29, "r²SCAN+rVV10": -3.82, "optB88-vdW": -3.26, "RPBE": -1.66}, {"member": "Cl*, 3 in the cell, or 3.0 a nm²", "rev-vdW-DF2": -3.33, "r²SCAN+rVV10": -3.82, "optB88-vdW": -3.32, "RPBE": -1.48}, {"member": "NH*, 4 in the cell, or 4.0 a nm²", "note": "The saddle's mode hardly changes the reacting Rh–C distance, so it's mainly another motion, such as a turn, a slide or an approach to the slab. Its own record lists doubts. ", "rev-vdW-DF2": -3.05, "r²SCAN+rVV10": -3.54, "optB88-vdW": -3.02, "RPBE": -1.26}, {"member": "C2H5*, 5 in the cell, or 5.0 a nm²", "note": "Its own record lists doubts.", "rev-vdW-DF2": -2.3, "r²SCAN+rVV10": -2.85, "optB88-vdW": -2.17, "RPBE": 0.13}, {"member": "CH3*, 6 in the cell, or 6.0 a nm²", "note": "Its own record lists doubts. ", "rev-vdW-DF2": -2.75, "r²SCAN+rVV10": -3.24, "optB88-vdW": -2.84, "RPBE": -0.41}, {"member": "Cl*, 6 in the cell, or 6.0 a nm²", "note": "Its own record lists doubts.", "rev-vdW-DF2": -1.82, "r²SCAN+rVV10": -2.11, "optB88-vdW": -1.9, "RPBE": 0.05}, {"member": "H*, 6 in the cell, or 6.0 a nm²", "note": "The saddle's mode hardly changes the reacting Rh–C distance, so it's mainly another motion, such as a turn, a slide or an approach to the slab. Its own record lists doubts.", "rev-vdW-DF2": -3.24, "r²SCAN+rVV10": -3.75, "optB88-vdW": -3.19, "RPBE": -1.48}, {"member": "NH*, 6 in the cell, or 6.0 a nm²", "note": "Its own record lists doubts. ", "rev-vdW-DF2": -2.74, "r²SCAN+rVV10": -3.18, "optB88-vdW": -2.77, "RPBE": -1.08}, {"member": "O*, 6 in the cell, or 6.0 a nm²", "note": "Its own record lists doubts.", "rev-vdW-DF2": -2.2, "r²SCAN+rVV10": -2.68, "optB88-vdW": -2.17, "RPBE": -0.36}, {"member": "CO*, 8 in the cell, or 7.9 a nm²", "note": "Its own record lists doubts.", "rev-vdW-DF2": -1.91, "r²SCAN+rVV10": -2.54, "optB88-vdW": -1.95, "RPBE": 0.45}, {"member": "O*, 10 in the cell, or 9.9 a nm²", "note": "On the lowest proposed path DFT found no saddle, and its start relaxed straight to the products. Its own record lists doubts. ", "r²SCAN+rVV10": -1.44, "optB88-vdW": -0.85, "RPBE": 0.98}, {"member": "Si*, 10 in the cell, or 9.9 a nm²", "note": "Its own record lists doubts.", "rev-vdW-DF2": -2.69, "r²SCAN+rVV10": -3.26, "optB88-vdW": -2.66, "RPBE": -1.6}, {"member": "Al*, 12 in the cell, or 11.9 a nm²", "note": "Its own record lists doubts.", "rev-vdW-DF2": -3.42, "r²SCAN+rVV10": -3.73, "optB88-vdW": -3.55, "RPBE": -2.3}, {"member": "H*, 12 in the cell, or 11.9 a nm²", "rev-vdW-DF2": -2.61, "r²SCAN+rVV10": -3.05, "optB88-vdW": -2.59, "RPBE": -0.97}, {"member": "Zn*, 16 in the cell, or 15.9 a nm²", "note": "Its own record lists doubts.", "rev-vdW-DF2": -1.23, "r²SCAN+rVV10": -1.66, "optB88-vdW": -1.34, "RPBE": 0.09}, {"member": "B*, 24 in the cell, or 23.8 a nm²", "note": "Its own record lists doubts. ", "r²SCAN+rVV10": -3.51, "optB88-vdW": -3.33, "RPBE": -2.21}]}]}